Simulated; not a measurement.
{"formula": "SrIr2", "space_group": "Fd-3m", "property": "band gap", "method": {"name": "HSE06, without phonons or spin–orbit coupling", "program": "dft", "known_error": "In our tests HSE06 closed several narrow gaps, of up to 0.3 eV, and an optical one of 0.75 eV. A zero can also be false where the real crystal has a lower symmetry."}, "caution": "The crystal's structure or ground state is in some doubt; see the notes after the results.", "structure": {"origin_choice": 2, "cell": {"a": 7.7}, "sites": [["Sr", "8a", 0.125, 0.125, 0.125], ["Ir", "16d", 0.5, 0.5, 0.5]], "relaxed_in": "r²SCAN", "starting_structure": "a calculated one from the Materials Project"}, "values": {"band_gap_eV": 0.0}, "measured": ["Measured: band gap 0 eV (Laves, a metal, no gap)."], "ground_state": {"method": "r²SCAN", "program": "dft", "energy_above_hull_meV_per_atom": 0, "band_gap_eV": 0.0, "band_gap_with_spin_orbit_eV": 0.0, "magnetic_order": "ferromagnetic"}, "notes_on_the_results": {"notes": ["Neither spin has a gap at the Fermi level in HSE06.", "The remaining notes are on the crystal's structure and ground state.", "Learned potentials relaxed some other structures of this formula and put them higher, and DFT didn't calculate them, so one may still be lower.", "DFT often gives a metal weak moments that the real one lacks, so this one's may not be real.", "Spin–orbit coupling takes the ground state's density of states at the Fermi level from 0.63 to 0.91 per eV per atom. So large a change may come from a sharp peak, and is then unreliable.", "Spin–orbit coupling takes the ground state's largest spin moment from 0.26 to 0.15 μB."]}, "run_times": {"this_property": ["HSE06 single point with band energies (6 atoms, 5×5×5 k-mesh, bands at 5 k-points, spin-polarised): 62 s on 16 vCPUs (AMD EPYC)."]}}